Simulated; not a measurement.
{"formula": "Ba2PtAuAs2", "space_group": "P-6m2", "property": "Mössbauer parameters", "of": {"nucleus": "197Au"}, "method": {"name": "r²SCAN+rVV10", "program": "dft", "known_error": "Those of linear gold(I) were 11 to 38% too small, and those of square-planar gold(III) up to 1.9 mm/s off, most of all where the measured one is near zero."}, "notes": ["Spin–orbit coupling is left out, which can move the gradients at and beside Pt and Au. In our tests it moved some heavy elements' by next to nothing, and Bi's in Bi₂Se₃ by over half.", "The line was fitted to shifts from −1.47 to +2.45 mm/s, so one outside that range may be further off."], "values": {"sites": {"Au": {"isomer_shift_mm_per_s": null, "quadrupole_splitting_mm_per_s": 4.54, "Vzz_1e21_V_per_m2": 42.8, "asymmetry": 0, "Vzz_axis": "along c"}}}, "structure": {"cell": {"a": 4.41, "c": 9.38}, "sites": [["Ba", "2g", 0, 0, 0.2422], ["Pt", "1c", "1/3", "2/3", 0], ["Au", "1f", "2/3", "1/3", 0.5], ["As", "1d", "1/3", "2/3", 0.5], ["As", "1e", "2/3", "1/3", 0]], "relaxed_in": "r²SCAN+rVV10", "starting_structure": "a calculated one from the Open Quantum Materials Database"}, "ground_state": {"method": "r²SCAN+rVV10", "program": "dft", "energy_above_hull_meV_per_atom": 12, "magnetic_order": "none"}, "notes_on_the_results": {"notes": ["The parameters are for atoms at rest. Velocities are for the γ ray of 77.3 keV. The splitting has the sign of eQVzz, for the ground level's tabulated quadrupole moment Q of +547 mb (Stone, IAEA, INDC(NDS)-0833, 2021).", "At Au the isomer shift comes out as +3.66 mm/s.", "By Löwdin's projections in the DFT code, Au's d orbitals hold 9.62 electrons, and dxy + dx²−y² − (dxz + dyz)/2 − dz² is −0.07, with z along the axis of Vzz. These counts move charge from anions to cations, so they compare only between sites with like neighbours, and to about 0.03 electron. A positive imbalance makes Vzz more positive, but uneven p orbitals, which aren't counted, often outweigh it.", "The isomer shift is against a source in Pt, from the density at the nucleus by a straight line that is fitted to the measured shifts of 12 sites. It misses those by nearly a fifth of their range, so the shift isn't given as a value."]}, "run_times": {"this_property": ["r²SCAN+rVV10 single point with electric field gradients (6 atoms, 3,249 k-points): 2.4 min on 4 vCPUs (Intel Xeon).", "r²SCAN+rVV10 single point with electric field gradients on a coarser k-mesh as a check (6 atoms, 1,575 k-points): 46 s on 4 vCPUs (Intel Xeon).", "r²SCAN+rVV10 single point (6 atoms, 726 k-points): 22 s on 4 vCPUs (AMD EPYC).", "Together these used 14 vCPU-minutes."]}}